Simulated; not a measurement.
{"material": "ZrCr₂ on F-terminated diamond(001)", "family": "contacts to diamond", "design": {"semiconductor": "diamond", "face": "(001)", "contact": "ZrCr2", "termination": "F"}, "name": "ZrCr₂ on F-terminated diamond(001)", "semiconductor": "diamond", "semiconductor_face": "(001)", "contact": "ZrCr2", "contact_structure": "relaxed from COD 1524738", "contact_space_group": "Fd-3m", "spin": "none, so any magnetic order is left out", "terminating_element": "F", "segregated_element": null, "method": "Periodic cells of alternating semiconductor and contact, each with two interfaces and its own orientation of the contact, which takes the strain. The learned potential PET-MAD chose each cell's endings and arrangement. Our DFT code then relaxed all but the semiconductor's middle in r²SCAN (PAW, 480 eV). A barrier joins r²SCAN's Fermi level to the bulk's HSE06 band edges through the electrostatic potential in that middle, with spin–orbit coupling in the valence edge. It and the interface energy are means of the cell's two interfaces. The interface energy is against the bulk semiconductor and the strained contact, whose strain energy is the learned potential's, at the chemical potentials given, which are in the middle of any range that is left free, and against the pure element for any added atoms. That with no reservoir has each cell at the potentials that favour it least, of those that the two crystals allow. A relaxation has settled once its forces are under 0.12 eV/Å and the next step promises under 0.03 eV, or once they are under 0.35 eV/Å and two steps have gained under 0.03 eV.", "check_against_measurements": {"summary": "This method failed its comparison with measurements on such contacts. Against published hole barriers of 38 contacts on bare or terminated diamond, it was 0.62 eV off (root mean square), and 0.31 eV too high on average. The difference between two contacts or terminations was 0.66 eV off, which ties with the 0.67 eV of predicting none. Compounds and interface energies are unchecked. That comparison came before terminated faces were made to keep their order, and a rerun of most of those cases was no better. The calculated gap is 5.30 eV, against a measured 5.47 (as quoted by Baumann and Nemanich, Journal of Applied Physics 83, 2072, 1998). So these values are this method's, and aren't known to be a real contact's.", "properties": {}}, "notes": ["with one cell, the barrier is that of the arrangement found, and another search could give a different one", "the interface energy includes the added atoms' binding, against their own gas or crystal, so it can be negative", "every interface is clean and at 0 K; the search lets the outer 3 to 4 Å of each crystal mix, which for a reactive metal can take up most or all of the contact, as that may be only 11 Å thick", "the search is short and can miss the lowest arrangement, and the barriers have no image lowering or band bending", "the k-mesh is shifted to leave out the zone's centre, so states at a band's very edge aren't sampled; a negative barrier means that the Fermi level lies in the band, and its size is rough", "VASP supplied the band edges' small steps from the k-mesh to the true extrema, and the spin–orbit shift", "each face has one terminating atom for each of its outer atoms, and the search favoured arrangements that keep that layer on it under the contact"], "caution": "Some of these results are doubtful; see the notes after them.", "electron_barrier_eV": 0.32, "hole_barrier_eV": 4.97, "hse06_band_gap_eV": 5.3, "interface_energy_J_per_m2": -1.59, "interface_energy_with_no_reservoir_J_per_m2": -1.59, "values_are": "means over the cells", "cells_without_a_result": 0, "barrier_standard_error_eV": 0.23, "barrier_standard_error_is": "from the 0.23 eV by which such a contact's cells usually scatter", "chemical_potentials_against_the_elements_eV": {"C": 0.0, "Zr": 0.0, "Cr": 0.0}, "cells": [{"contact_face": "(100)", "contact_strains_percent": [0.2, 0.2], "area_angstrom2": 25.4, "formula": "C72Cr16F8Zr9", "electron_barrier_eV": 0.32, "hole_barrier_eV": 4.97, "interface_energy_J_per_m2": -1.59, "k_mesh": [6, 6, 1], "largest_force_eV_per_angstrom": 0.215, "relaxation_settled": false, "thickest_mixed_layer_angstrom": 0.0, "contact_atoms": 25, "contact_atoms_over_3.6_angstrom_from_the_semiconductors": 25, "structure_from_the_learned_potential": {"lattice_angstrom": [[5.035, 0.0, 0.0], [0.0, 5.035, 0.0], [-1.167, -2.323, 35.791]], "species": ["Cr", "Cr", "Zr", "Cr", "Cr", "Zr", "F", "F", "F", "F", "C", "C", "C", "C", "C", "C", "C", "C", "C", "C", "C", "C", "C", "C", "C", "C", "C", "C", "C", "C", "C", "C", "C", "C", "C", "C", "C", "C", "C", "C", "C", "C", "C", "C", "C", "C", "C", "C", "C", "C", "C", "C", "C", "C", "C", "C", "C", "C", "C", "C", "C", "C", "C", "C", "C", "C", "C", "C", "C", "C", "C", "C", "C", "C", "C", "C", "C", "C", "C", "C", "C", "C", "F", "F", "F", "F", "Zr", "Cr", "Cr", "Zr", "Cr", "Cr", "Zr", "Cr", "Cr", "Zr", "Cr", "Cr", "Zr", "Cr", "Cr", "Zr", "Cr", "Cr", "Zr"], "cartesian_positions_angstrom": [[1.175, 3.8, -13.876], [3.733, 3.802, -13.869], [4.975, 1.289, -13.024], [2.459, 4.955, -12.334], [2.454, 2.388, -12.183], [4.981, 3.817, -11.242], [1.25, 2.52, -9.237], [3.78, 0.008, -9.225], [1.25, 0.022, -9.225], [3.783, 2.515, -9.235], [1.26, 2.972, -7.918], [1.26, 4.582, -7.914], [3.782, 4.579, -7.91], [3.779, 2.974, -7.917], [2.523, 4.962, -7.142], [5.038, 2.594, -7.133], [5.035, 4.962, -7.135], [2.52, 2.588, -7.145], [5.03, 1.258, -6.317], [2.513, 1.258, -6.32], [5.035, 3.781, -6.144], [2.52, 3.774, -6.151], [3.772, 1.262, -5.39], [1.26, 1.257, -5.392], [1.258, 3.773, -5.29], [3.774, 3.781, -5.288], [1.259, 2.505, -4.453], [3.778, 2.51, -4.445], [1.259, 0.01, -4.45], [3.775, 0.012, -4.45], [2.518, 2.518, -3.561], [2.518, 0.0, -3.561], [0.0, 2.518, -3.561], [0.0, 0.0, -3.561], [2.518, 3.777, -2.67], [2.518, 1.259, -2.67], [0.0, 3.777, -2.67], [0.0, 1.259, -2.67], [3.777, 1.259, -1.78], [3.777, 3.777, -1.78], [1.259, 1.259, -1.78], [1.259, 3.777, -1.78], [3.777, 2.518, -0.89], [3.777, 5.036, -0.89], [1.259, 2.518, -0.89], [1.259, 5.036, -0.89], [0.0, 0.0, 0.0], [0.0, 2.518, 0.0], [2.518, 0.0, 0.0], [2.518, 2.518, 0.0], [0.0, 1.259, 0.89], [0.0, 3.777, 0.89], [2.518, 1.259, 0.89], [2.518, 3.777, 0.89], [1.259, 3.777, 1.78], [1.259, 1.259, 1.78], [3.777, 3.777, 1.78], [3.777, 1.259, 1.78], [1.259, 0.0, 2.67], [1.259, 2.518, 2.67], [3.777, 0.0, 2.67], [3.777, 2.518, 2.67], [2.518, 2.518, 3.561], [2.518, 0.0, 3.561], [5.036, 2.518, 3.561], [5.036, 0.0, 3.561], [5.033, 1.259, 4.402], [2.512, 1.262, 4.401], [-0.004, 3.774, 4.497], [2.519, 3.777, 4.496], [3.773, 1.259, 5.257], [1.256, 1.26, 5.258], [3.774, 3.769, 5.425], [1.258, 3.776, 5.425], [3.773, 2.441, 6.246], [3.77, 0.072, 6.243], [1.257, 2.441, 6.247], [1.258, 0.077, 6.248], [5.032, 2.055, 7.012], [2.515, 0.452, 7.028], [2.515, 2.056, 7.016], [5.031, 0.448, 7.023], [5.043, 2.524, 8.334], [2.528, -0.002, 8.335], [2.527, 2.531, 8.335], [0.006, 0.008, 8.338], [3.796, 1.564, 10.361], [2.458, 4.057, 11.371], [5.038, 4.055, 11.421], [1.281, 1.524, 12.157], [3.799, 0.267, 12.988], [3.801, 2.751, 13.008], [1.294, 4.032, 13.918], [0.036, 1.51, 14.773], [2.563, 1.511, 14.758], [3.813, 4.029, 15.669], [1.294, 2.762, 16.566], [1.295, 0.255, 16.575], [3.812, 1.515, 17.456], [2.552, 4.032, 18.348], [0.026, 4.033, 18.354], [1.291, 1.512, 19.244], [3.807, 0.265, 20.166], [3.808, 2.78, 20.132], [1.289, 4.022, 21.006]]}, "structure_relaxed_in_r2scan": {"lattice_angstrom": [[5.035, 0.0, 0.0], [0.0, 5.035, 0.0], [-1.155, -2.2, 36.763]], "species": ["Cr", "Cr", "Zr", "Cr", "Cr", "Zr", "F", "F", "F", "F", "C", "C", "C", "C", "C", "C", "C", "C", "C", "C", "C", "C", "C", "C", "C", "C", "C", "C", "C", "C", "C", "C", "C", "C", "C", "C", "C", "C", "C", "C", "C", "C", "C", "C", "C", "C", "C", "C", "C", "C", "C", "C", "C", "C", "C", "C", "C", "C", "C", "C", "C", "C", "C", "C", "C", "C", "C", "C", "C", "C", "C", "C", "C", "C", "C", "C", "C", "C", "C", "C", "C", "C", "F", "F", "F", "F", "Zr", "Cr", "Cr", "Zr", "Cr", "Cr", "Zr", "Cr", "Cr", "Zr", "Cr", "Cr", "Zr", "Cr", "Cr", "Zr", "Cr", "Cr", "Zr"], "cartesian_positions_angstrom": [[1.15, 3.767, -14.418], [3.706, 3.767, -14.417], [4.946, 1.248, -13.54], [2.428, 5.001, -12.805], [2.428, 2.546, -12.806], [4.945, 3.772, -11.848], [1.252, 2.517, -9.211], [3.778, 0.002, -9.211], [1.259, 0.006, -9.215], [3.783, 2.516, -9.21], [1.259, 2.97, -7.932], [1.26, 4.586, -7.936], [3.778, 4.585, -7.931], [3.777, 2.969, -7.929], [2.518, 4.956, -7.134], [5.037, 2.596, -7.132], [5.037, 4.955, -7.132], [2.517, 2.596, -7.132], [5.037, 1.258, -6.321], [2.52, 1.258, -6.319], [5.035, 3.776, -6.147], [2.519, 3.777, -6.145], [3.78, 1.258, -5.392], [1.26, 1.258, -5.393], [1.258, 3.776, -5.294], [3.778, 3.776, -5.291], [1.259, 2.508, -4.451], [3.776, 2.507, -4.449], [1.259, 0.009, -4.451], [3.776, 0.009, -4.45], [2.518, 2.518, -3.561], [2.518, 0.0, -3.561], [0.0, 2.518, -3.561], [0.0, 0.0, -3.561], [2.518, 3.777, -2.67], [2.518, 1.259, -2.67], [0.0, 3.777, -2.67], [0.0, 1.259, -2.67], [3.777, 1.259, -1.78], [3.777, 3.777, -1.78], [1.259, 1.259, -1.78], [1.259, 3.777, -1.78], [3.777, 2.518, -0.89], [3.777, 5.036, -0.89], [1.259, 2.518, -0.89], [1.259, 5.036, -0.89], [0.0, 0.0, 0.0], [0.0, 2.518, 0.0], [2.518, 0.0, 0.0], [2.518, 2.518, 0.0], [0.0, 1.259, 0.89], [0.0, 3.777, 0.89], [2.518, 1.259, 0.89], [2.518, 3.777, 0.89], [1.259, 3.777, 1.78], [1.259, 1.259, 1.78], [3.777, 3.777, 1.78], [3.777, 1.259, 1.78], [1.259, 0.0, 2.67], [1.259, 2.518, 2.67], [3.777, 0.0, 2.67], [3.777, 2.518, 2.67], [2.518, 2.518, 3.561], [2.518, 0.0, 3.561], [5.036, 2.518, 3.561], [5.036, 0.0, 3.561], [5.036, 1.259, 4.406], [2.517, 1.259, 4.406], [-0.0, 3.776, 4.499], [2.517, 3.776, 4.499], [3.777, 1.259, 5.258], [1.259, 1.26, 5.259], [3.776, 3.777, 5.426], [1.258, 3.775, 5.43], [3.775, 2.441, 6.243], [3.776, 0.077, 6.24], [1.259, 2.438, 6.248], [1.258, 0.078, 6.24], [5.033, 2.065, 7.043], [2.517, 0.45, 7.038], [2.519, 2.066, 7.045], [5.036, 0.449, 7.039], [5.036, 2.513, 8.331], [2.518, -0.002, 8.316], [2.519, 2.515, 8.331], [0.0, -0.005, 8.318], [3.798, 1.588, 10.923], [2.53, 4.092, 11.891], [5.053, 4.09, 11.896], [1.274, 1.572, 12.61], [3.791, 0.321, 13.465], [3.792, 2.821, 13.464], [1.273, 4.086, 14.384], [0.006, 1.566, 15.247], [2.537, 1.566, 15.248], [3.79, 4.083, 16.149], [1.274, 2.824, 17.031], [1.274, 0.308, 17.03], [3.791, 1.565, 17.912], [2.534, 4.084, 18.804], [0.014, 4.084, 18.803], [1.274, 1.564, 19.682], [3.791, 0.307, 20.577], [3.791, 2.817, 20.58], [1.273, 4.081, 21.457]]}}], "notes_on_the_results": {"notes": ["the relaxation of cell 1 stopped before it had settled, so those values aren't a fully relaxed interface's", "at electron barriers under 0.36 eV the Fermi level is inside r²SCAN's own conduction band, whose electrons may hold the barrier up"]}, "run_times": ["structure search with the learned potential PET-MAD (105 atoms): 554 s on 16 vCPUs (Intel Xeon).", "r²SCAN relaxation in our DFT code (105 atoms): 519 s on 16 vCPUs (AMD EPYC).", "r²SCAN single point in our DFT code (105 atoms): 243 s on 16 vCPUs (AMD EPYC)."]}